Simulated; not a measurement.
{"formula": "EuP5O14", "space_group": "P2_1/c", "property": "effective masses", "method": {"name": "r²SCAN without spin–orbit coupling or phonons, as the bare bands' conductivity masses, averaged over each edge's carriers at 300 K", "program": "The DFT code and BoltzTraP2 26.3.1"}, "notes": ["A carrier's mass is the harmonic mean over directions.", "The distance to the next band is the least at one k-point, among the states within 0.1 eV of the edge.", "A density-of-states mass is that of one band with both spins which would hold as many carriers.", "Spin–orbit coupling on its heavy atoms can change the masses markedly.", "The moments are held in their order, which a real crystal may have lost at 300 K. Another order, even of nearly the same energy, can halve or double a heavy mass.", "Values are capped at 50 mₑ. A heavier mass is only rough, and the interpolation's noise can make it far too light.", "The remaining notes are on the crystal's structure and ground state.", "r²SCAN puts Eu's filled 4f levels too high, which narrows the gap of a compound of divalent Eu or closes it, and its volume can be 5% too small. It also binds trivalent Eu too weakly, by about 0.6 eV for each Eu atom beyond its usual error, in our test against measurement.", "Beside the open 4f shell of trivalent Ce, Eu or Yb, the gap in r²SCAN usually opens at the 4f levels, and was 4 to 8 times too narrow in our tests on five oxides.", "r²SCAN can choose the wrong magnetic order, or give one to a crystal that really has none."], "caution": "Some of these results are doubtful; see the notes after them.", "structure": {"cell": {"a": 8.758, "b": 8.965, "c": 12.974, "beta": 90.61}, "sites": [["Eu", "4e", 0.2214, 0.1894, 0.0016], ["P", "4e", 0.0106, 0.5081, 0.7027], ["P", "4e", 0.1843, 0.7451, 0.4998], ["P", "4e", 0.2518, 0.5468, 0.165], ["P", "4e", 0.276, 0.5518, 0.836], ["P", "4e", 0.4915, 0.0031, 0.8272], ["O", "4e", 0.0304, 0.6865, 0.9926], ["O", "4e", 0.0839, 0.1202, 0.8517], ["O", "4e", 0.0864, 0.5673, 0.2067], ["O", "4e", 0.0884, 0.1156, 0.1495], ["O", "4e", 0.1332, 0.6015, 0.77], ["O", "4e", 0.2084, 0.5823, 0.4983], ["O", "4e", 0.267, 0.0964, 0.3827], ["O", "4e", 0.2736, 0.6936, 0.1014], ["O", "4e", 0.2799, 0.0917, 0.6084], ["O", "4e", 0.2951, 0.6847, 0.9131], ["O", "4e", 0.3596, 0.5792, 0.259], ["O", "4e", 0.4154, 0.5828, 0.7649], ["O", "4e", 0.4161, 0.1155, 0.1241], ["O", "4e", 0.4219, 0.1236, 0.8884]], "relaxed_in": "r²SCAN", "starting_structure": "a calculated one from the Materials Project"}, "values": {"electron_mass_mₑ": "over 50", "electron_masses_by_direction_mₑ": {"along b": "over 50", "at 14° from a": "over 50", "at 14° from the normal to the ab plane": "over 50"}, "electron_density_of_states_mass_mₑ": 18, "effective_density_of_conduction_states_at_300_K_per_cm3": 1.9e+21, "conduction_bottom_at": "Γ", "distance_to_the_next_conduction_band_of_its_spin_eV": 0.0, "distance_to_the_conduction_bottom_of_the_other_spin_eV": 3.8, "hole_mass_mₑ": 34, "hole_masses_by_direction_mₑ": {"at 16° from a": 28, "at 16° from the normal to the ab plane": 33, "along b": 43}, "hole_density_of_states_mass_mₑ": 7.5, "effective_density_of_valence_states_at_300_K_per_cm3": 5.1e+20, "valence_top_at": "Γ", "distance_to_the_next_valence_band_of_its_spin_eV": 0.0, "distance_to_the_valence_top_of_the_other_spin_eV": 0.08}, "ground_state": {"method": "r²SCAN", "program": "dft", "energy_above_hull_meV_per_atom": 0, "magnetic_order": "ferromagnetic", "kind_of_order_is_decided_in_this_method": false}, "notes_on_the_results": {"notes": ["Electrons, whose edge lies at Γ: 380 mₑ along b, 1100 at 14° from a and 2600 at 14° from the normal to the ab plane, with a harmonic mean of 760. Their density-of-states mass, that of one band with both spins which would hold as many carriers as all their valleys do, is 17.9 mₑ. Two bands of one spin meet at the edge, to within 5 meV. The other spin's edge lies about 3.80 eV higher.", "The gap of these bands, 0.64 eV, is well under HSE06's, 3.44, so their edges may be other states than the real ones, or have other shapes.", "A check of the slopes at some points suggests that the interpolation makes the electrons about 10% too heavy.", "The remaining notes are on the crystal's structure and ground state.", "Learned potentials relaxed some other structures of this formula and put them higher, and DFT didn't calculate them, so one may still be lower.", "Its Eu has a moment of about 6 μB, which marks it as trivalent, or nearly so. The real trivalent ion has no moment in its ground state, since its orbital moment, which is left out here, cancels its spin. r²SCAN also puts its one empty majority-spin 4f level at or just above the Fermi level, which closes any real gap or makes it far too narrow.", "The magnetic order is undecided, since the lowest states are too close to rank with confidence."], "on_the_method": {"known_error": "We have no test on magnets or on bands as narrow as its electrons' and holes', whose masses depend strongly on the functional, and whose real carriers often hop as small polarons."}}, "run_times": {"this_property": ["r²SCAN single point with band energies, 8 runs (80 atoms, 36 k-points, spin-polarised): from 2.8 min (bands at 104 k-points) to 7.1 min (bands at 108 k-points) on 16 vCPUs, summing to 39 min.", "BoltzTraP2, band interpolation and Boltzmann transport (80 atoms, 38 bands, 32 irreducible k-points): 5 s on 4 vCPUs (AMD EPYC).", "Together these used 11 vCPU-hours."]}}